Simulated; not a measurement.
{"formula": "Gd2O3", "space_group": "Ia-3", "property": "relaxed structure and ground state", "method": {"name": "B3LYP", "program": "dft", "in_general": "The crystal is relaxed with density functional theory in a plane-wave PAW code, using B3LYP, a hybrid functional that was fitted to molecules, with a fifth of exact exchange, with spin. DFT starts from a learned potential's guess (PET-MAD or PET-OMat) where that lies near the starting structure, and from the starting structure too where the guess goes far. A few collinear magnetic orders are tried wherever a moment survives, and the relaxation keeps the starting symmetry unless such an order lowers it. All this is at 0 K, for perfectly ordered crystals, without zero-point energy, spin–orbit coupling, a Hubbard U or long-range dispersion forces. Here r²SCAN relaxes each crystal first and searches its magnetic orders. B3LYP then relaxes it again on a coarser k-mesh, and its energy is corrected to the usual mesh by the change that r²SCAN shows between the two. In HSE06, where we tested it, that leaves an error of about 2 meV per atom in an insulator, and up to 20 in a metal. Where both functionals give a crystal no moments and a gap of over 0.15 eV, and r²SCAN shows that the coarser mesh displaces its structure, that is corrected in the same way."}, "values": {"volume_Å3_per_atom": 16.17, "density_g_per_cm3": 7.44, "formation_energy_eV_per_atom": -3.779, "band_gap_eV": 5.45, "least_direct_gap_eV": 5.48, "magnetic_order": "ferrimagnetic", "net_spin_moment_μB_per_formula_unit": 0.0, "largest_atomic_spin_moment_μB": 6.87}, "structure": {"cell": {"a": 10.897}, "sites": [["Gd", "8a", 0, 0, 0], ["Gd", "24d", 0.2813, 0, 0.25], ["O", "48e", 0.0992, 0.1408, 0.6294]], "relaxed_in": "B3LYP", "starting_structure": "a measured one from the Crystallography Open Database", "before_relaxation": {"space_group": "Ia-3", "cell": {"a": 10.811}, "sites": [["Gd", "8a", 0, 0, 0], ["Gd", "24d", 0.2793, 0, 0.25], ["O", "48e", 0.0986, 0.139, 0.624]]}}, "measured": ["Measured at 293 K: a = 10.811 Å (Delacotte et al., Chemistry of Materials, 2022; COD 4004084). The relaxed volume is 2.4% larger. In the measured cell, the relaxed fractional coordinates put every atom within 0.07 Å of its measured place."], "notes_on_the_results": {"notes": ["Relaxed Gd₂O₃: space group Ia-3, 40 atoms in the primitive cell, 16.17 Å³ per atom, 7.44 g/cm³", "Neighbours: Gd1 has 6 O at 2.35 Å [GdO₆ octahedron, angles 79 to 101°]. Gd2 has 6 O (2 at 2.31, 2 at 2.33 and 2 at 2.40 Å). O has 4 Gd at 2.31 to 2.40 Å. The shortest Gd–Gd distance is 3.62 Å.", "Formation energy: −3.779 eV per atom, from ferromagnetic hcp Gd (space group P6_3/mmc) and O₂ molecules.", "Magnetism: undecided, since the lowest states are too close to rank with confidence. One has a net moment of 3.5 μB per formula unit, and the results here are for another, which is ferrimagnetic, with no net moment. That doubt is from r²SCAN's search. Its opposed Gd moments are equal, as in an antiferromagnet, and it counts as ferrimagnetic only because no symmetry relates their sites. Spins are opposed in 2/3 of the Gd1–Gd2 pairs at 3.62 Å and in 2/3 of the Gd2–Gd2 pairs at 3.64 Å. The moments within atomic spheres, whose radii are about 0.4 of each atom's shortest bond and so grow with it, are Gd1 6.87; Gd2 6.86 and −6.86 μB. r²SCAN searched the magnetic orders from 54 collinear starts, and its best with opposed spins was then relaxed in B3LYP, as were parallel spins. In B3LYP it lies 3.1 meV per Gd below them. In r²SCAN itself, the best order with opposed spins lies 5.0 meV per Gd below parallel spins.", "r²SCAN had relaxed the crystal to 15.75 Å³ per atom.", "Band gap (B3LYP): 5.45 eV, indirect, from H to Γ. Both edges belong to the spin of the positive moments. The least direct gap within one spin is 5.48 eV, at Γ. On this structure r²SCAN's gap is 3.87 eV, and its least direct gap within one spin is 3.90 eV."]}, "run_times": {"this_calculation": ["The learned potential PET-OMat, first guess at the structure, which DFT may not use (40 atoms): 10 s on 4 vCPUs (AMD EPYC).", "r²SCAN single point, 60 runs (spin-polarised): from 7 s to 2.6 min (both of those: 40 atoms, 3×3×3 k-mesh, light settings) on 16 vCPUs, summing to 23 min.", "r²SCAN single point, 3 runs (40 atoms, spin-polarised): from 20 s (16 k-points, light settings) to 44 s (2×2×2 k-mesh) on 4 vCPUs, summing to 93 s.", "r²SCAN relaxation (40 atoms, 3×3×3 k-mesh, spin-polarised, 5 steps): 13 s on 16 vCPUs (AMD EPYC).", "B3LYP single point, 2 runs (40 atoms, 2×2×2 k-mesh, spin-polarised): 35 to 51 s each on 32 vCPUs (AMD EPYC).", "B3LYP single point (40 atoms, 2×2×2 k-mesh, spin-polarised): 47 s on 16 vCPUs (AMD EPYC).", "PBEsol+U single point, 2 runs (40 atoms, 2×2×2 k-mesh, spin-polarised): 48 to 50 s each on 4 vCPUs (Intel Xeon).", "B3LYP single point, 2 runs (40 atoms, 2×2×2 k-mesh, spin-polarised): 4.4 to 6.8 min each on 32 vCPUs (AMD EPYC).", "B3LYP relaxation, 2 runs (40 atoms, 2×2×2 k-mesh, spin-polarised, 5 steps): 2.0 to 3.1 min each on 32 vCPUs.", "r²SCAN single point with band energies, 2 runs (40 atoms, 4×4×4 k-mesh, spin-polarised): 48 s (bands at 32 k-points) and 73 s (bands at 65 k-points) on 16 vCPUs (AMD EPYC).", "Together these used 17 vCPU-hours."]}}